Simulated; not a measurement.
{"formula": "PbZnVO4(OH)", "space_group": "Pnma", "property": "band gap under pressure", "method": {"name": "r²SCAN, from cells of slightly less and more volume with the shape and atoms relaxed, at 0 K", "program": "dft", "known_error": "In our tests of r²SCAN on nine mostly stiff crystals without moments, the gap's dE/d ln V was on average 1.0 eV from the measured one and its dE/dP 7 meV per GPa, though a soft crystal's error per GPa can be many times that."}, "notes": ["The slopes leave out spin–orbit coupling, which can change them.", "The remaining notes are on the crystal's structure and ground state.", "In our tests on thirteen oxides of pentavalent V, the gap in r²SCAN was from 13% narrower than the measured one to 30% wider, and more often wider."], "structure": {"cell": {"a": 7.584, "b": 6.064, "c": 9.406}, "sites": [["Pb", "4c", 0.1295, 0.25, 0.3257], ["Zn", "4a", 0, 0, 0], ["V", "4c", 0.1344, 0.25, 0.6895], ["O", "4c", 0.1457, 0.25, 0.0681], ["O", "4c", 0.3127, 0.25, 0.5733], ["O", "4c", 0.4562, 0.25, 0.9146], ["O", "8d", 0.1261, 0.0114, 0.7925], ["H", "4c", 0.2584, 0.25, 0.0169]], "relaxed_in": "r²SCAN", "starting_structure": "a calculated one from the Materials Project"}, "values": {"gap_slope_with_pressure_meV_per_GPa": -35.3, "gap_slope_with_log_volume_eV": 3.02, "least_direct_gap_slope_with_log_volume_eV": 3.02, "hydrostatic_bulk_modulus_GPa": 85.5}, "ground_state": {"method": "r²SCAN", "program": "dft", "energy_above_hull_meV_per_atom": 0, "band_gap_eV": 3.14, "band_gap_with_spin_orbit_eV": 3.06, "magnetic_order": "none"}, "notes_on_the_results": {"notes": ["With 2% less and more volume (steps of 0.02 in ln V), and the shape and atoms relaxed, the pressure changes by +1.81 and −1.61 GPa, which is a bulk modulus of 85.5 GPa. Each 1% of volume changes a by 0.45%, b by 0.32% and c by 0.23%.", "The r²SCAN gap changes by −63 meV when squeezed and by +58 meV when stretched, so dE/d ln V is 3.02 eV and dE/dP is −35.3 meV per GPa.", "The gap stays direct, so the least direct gap has nearly the same slope."]}, "run_times": {"this_property": ["r²SCAN relaxation in a fixed cell, 6 runs (36 atoms, 90 k-points): from 24 s (3 steps) to 58 s (6 steps) on 16 vCPUs, summing to 3.5 min.", "r²SCAN single point with band energies, 3 runs (36 atoms, 24 k-points, bands at 52 k-points): 16 to 27 s each on 16 vCPUs, summing to 63 s.", "Together these used 74 vCPU-minutes."]}}